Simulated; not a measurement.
{"formula": "Pu5Os3", "space_group": "I4/mcm", "property": "orbital make-up of the electronic states", "method": {"name": "r²SCAN, with Löwdin's projections of the states", "program": "our DFT code", "known_error": "In our tests on 61 crystals, our DFT code and VASP agreed within 0.05 eV on a centre and 1 point on a share nine times in ten, but another choice of orbitals often changes a share by 10 to 60% of itself, and typically moves a centre by 0.1 eV, or by 0.3 for an early metal's d and 0.7 for a metal's p."}, "notes": ["Our DFT code projects the states on free atoms' orbitals, made orthogonal by Löwdin's method, and our own script averages over energy, so counts and shares are approximate.", "A shell's centre is the mean energy of the middle 80% of its filled states, over all its element's atoms, and its marks are the means around their 10% and 90% points. Its count includes its share of the bonds, so a formally empty shell has one too.", "Energies are from the Fermi level, and states are counted down to −12 eV, or −17 for Pu 6d. A shell may have gaps between its marks, so its centre is a mean and needn't be a level. Weight in a distant band can pull a mark far out, and the centre too.", "In reality the 5f states of Pu are much changed by spin–orbit coupling and by correlation, which are left out, so their figures are only a rough guide.", "Densities of states are of both spins, and are converged to about 5%, except beside narrow peaks and in dips. Those at the Fermi level are averaged over about 0.1 eV, so beside a steep edge they take in its tail.", "The rest of the states lies in shells that aren't named, such as most elements' outer s, or in no orbital, as between the atoms. Most metals' empty p shells aren't projected on, so their neighbours' counts and shares take in part of that weight.", "The d shell of Pu is wide enough to take in part of the neighbours' states, so its weight in the filled states and at the Fermi level can be too high.", "These states are calculated without spin–orbit coupling, which would split Os 5d.", "The remaining notes are on the crystal's structure and ground state.", "A partly filled 5f shell has several states in r²SCAN, and a calculation can end in one that is up to 0.1 eV per atom above the lowest, with another gap and another ranking of the magnetic orders. In our tests, r²SCAN's volumes for metals with moments on plutonium ran from 6% too small to 10% too large.", "The ground state's moments on plutonium are the spins alone, without the orbital moments that spin–orbit coupling brings. The real moments on plutonium, and their order, may be quite different, and in many such metals they vanish.", "DFT can miss strong correlation in the 5f bands of plutonium, so the real states at the Fermi level may be quite different.", "r²SCAN can give a metal moments that are too large, or that the real one lacks, and can choose the wrong order."], "caution": "The crystal's structure or ground state is in some doubt; see the notes after the results.", "structure": {"cell": {"a": 10.802, "c": 6.014}, "sites": [["Pu", "4b", 0, 0.5, 0.25], ["Pu", "16k", 0.0876, 0.2143, 0], ["Os", "4a", 0, 0, 0.25], ["Os", "8h", 0.1546, 0.6546, 0]], "relaxed_in": "r²SCAN", "starting_structure": "a measured one from the Crystallography Open Database"}, "values": {"filled_shells": {"Pu 6d": {"electrons_per_atom": 2.3, "centre_eV": -2.55, "lower_mark_eV": -4.1, "upper_mark_eV": -0.5}, "Pu 5f": {"electrons_per_atom": 5.3, "centre_eV": -1.16, "lower_mark_eV": -2.4, "upper_mark_eV": -0.3}, "Os 5d": {"electrons_per_atom": 6.8, "centre_eV": -2.39, "lower_mark_eV": -3.6, "upper_mark_eV": -1.1}}, "states_at_the_fermi_level_per_eV_per_atom": 1.59, "mean_states_per_eV_per_atom_in_ranges_from_the_fermi_level": {"−1.5 to 0 eV": 2.07, "−0.3 to 0 eV": 1.68, "0 to 0.3 eV": 1.54, "0 to 1.5 eV": 1.47}, "shares_at_the_fermi_level_percent": {"Pu 5f": 65, "Pu 6d": 15, "Os 5d": 14, "the rest": 6}, "states_at_the_fermi_level_per_eV_per_atom_of_its_element": {"Pu 6d": 0.39, "Pu 5f": 1.65, "Os 5d": 0.6}}, "ground_state": {"method": "r²SCAN", "program": "our DFT code", "energy_above_hull_meV_per_atom": 16, "magnetic_order": "ferrimagnetic"}, "notes_on_the_results": {"notes": ["Within 1.5 eV of the Fermi level the density of states, per eV and atom and averaged over about 0.1 eV, is highest (2.58) at −0.55 eV. Within 1.5 eV of the Fermi level it is lowest (0.88) at +1.30 eV.", "The remaining notes are on the crystal's structure and ground state.", "Its cell's c ends 6% longer than in the measured structure from which it began, which is beyond the usual error."]}, "run_times": {"this_property": ["Our DFT code, r²SCAN single point with density of states (16 atoms, 7×7×7 k-mesh, 13×13×13 k-mesh for the density of states, spin-polarised): 4.2 min on 16 vCPUs (AMD EPYC)."]}}